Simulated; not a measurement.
{"formula": "Ca3Ga2Sn2", "space_group": "Immm", "property": "orbital make-up of the electronic states", "method": {"name": "r²SCAN, with Löwdin's projections of the states", "program": "our DFT code", "known_error": "In our tests on 61 crystals, our DFT code and VASP agreed within 0.05 eV on a centre and 1 point on a share nine times in ten, but another choice of orbitals often changes a share by 10 to 60% of itself, and typically moves a centre by 0.1 eV, or by 0.3 for an early metal's d and 0.7 for a metal's p."}, "notes": ["Our DFT code projects the states on free atoms' orbitals, made orthogonal by Löwdin's method, and our own script averages over energy, so counts and shares are approximate.", "A shell's centre is the mean energy of the middle 80% of its filled states, over all its element's atoms, and its marks are the means around their 10% and 90% points. Its count includes its share of the bonds, so a formally empty shell has one too.", "Energies are from the Fermi level, and states are counted down to −17 eV. A shell may have gaps between its marks, so its centre is a mean and needn't be a level. Weight in a distant band can pull a mark far out, and the centre too.", "Densities of states are of both spins, and are converged to about 5%, except beside narrow peaks and in dips. Those at the Fermi level are averaged over about 0.1 eV, so beside a steep edge they take in its tail.", "The rest of the states lies in shells that aren't named, such as most elements' outer s, or in no orbital, as between the atoms. Most metals' empty p shells aren't projected on, so their neighbours' counts and shares take in part of that weight.", "The empty d shell of Ca is projected on for the shares, and not for the counts.", "The d shell of Ca is wide enough to take in part of the neighbours' states, so its weight at the Fermi level can be too high.", "These states are calculated without spin–orbit coupling, which would split Sn 5p."], "values": {"filled_shells": {"Ga 4s": {"electrons_per_atom": 1.2, "centre_eV": -7.04, "lower_mark_eV": -9.4, "upper_mark_eV": -3.4}, "Ga 4p": {"electrons_per_atom": 2.7, "centre_eV": -2.89, "lower_mark_eV": -7.6, "upper_mark_eV": -0.7}, "Sn 5s": {"electrons_per_atom": 1.5, "centre_eV": -7.5, "lower_mark_eV": -9.3, "upper_mark_eV": -3.8}, "Sn 5p": {"electrons_per_atom": 3.6, "centre_eV": -2.19, "lower_mark_eV": -5.0, "upper_mark_eV": -0.9}}, "states_at_the_fermi_level_per_eV_per_atom": 0.25, "mean_states_per_eV_per_atom_in_ranges_from_the_fermi_level": {"−1.5 to 0 eV": 0.42, "−0.3 to 0 eV": 0.25, "0 to 0.3 eV": 0.27, "0 to 1.5 eV": 0.46}, "shares_at_the_fermi_level_percent": {"Ca 3d": 46, "Ga 4p": 24, "Sn 5p": 19, "Ga 4s": 6, "the rest": 6}, "states_at_the_fermi_level_per_eV_per_atom_of_its_element": {"Ca 3d": 0.27, "Ga 4s": 0.05, "Ga 4p": 0.21, "Sn 5s": 0.002, "Sn 5p": 0.16}}, "structure": {"cell": {"a": 4.338, "b": 4.659, "c": 18.908}, "sites": [["Ca", "2a", 0, 0, 0], ["Ca", "4j", 0.5, 0, 0.181], ["Ga", "4i", 0, 0, 0.4369], ["Sn", "4j", 0.5, 0, 0.355]], "relaxed_in": "r²SCAN", "starting_structure": "a calculated one from the Open Quantum Materials Database"}, "ground_state": {"method": "r²SCAN", "program": "our DFT code", "energy_above_hull_meV_per_atom": 10, "magnetic_order": "none"}, "notes_on_the_results": {"notes": ["Within 1.5 eV of the Fermi level the density of states, per eV and atom and averaged over about 0.1 eV, is highest (0.69) at −1.45 eV. Within 1.5 eV of the Fermi level it is lowest (0.20) at −0.35 eV."]}, "run_times": {"this_property": ["Our DFT code, r²SCAN single point with density of states, 2 runs (7 atoms, 9×9×9 k-mesh, 16×16×16 k-mesh for the density of states): 34 to 40 s each on 16 vCPUs (AMD EPYC).", "Of these, the runs added for the analysis of the shells (methods run: r²SCAN) used 11 vCPU-minutes.", "Of these, the runs added for the analysis of the Fermi level (methods run: r²SCAN) used 9.1 vCPU-minutes.", "A calculation may also rest on runs that weren't added for it."]}}